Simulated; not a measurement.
{"formula": "Sc2AgAuSn2", "space_group": "Pm", "property": "Mössbauer parameters", "of": {"nucleus": "119Sn"}, "method": {"name": "r²SCAN", "program": "dft", "known_error": "In our tests its isomer shifts missed 27 measured ones by 0.12 mm/s on average, and its splittings were typically a quarter off, and too large for tin(II)."}, "notes": ["The parameters are for atoms at rest. Velocities are for the γ ray of 23.87 keV. The splitting has the sign of eQVzz, for the excited level's tabulated quadrupole moment Q of −132 mb (Stone, IAEA, INDC(NDS)-0833, 2021). A site's number counts its element's sites in the structure's order.", "The isomer shift is against CaSnO₃ or SnO₂, from the density at the nucleus by a straight line that is fitted to the measured shifts of 27 sites. How well it ranks similar crystals hasn't been tested.", "Spin–orbit coupling is left out, which can move the gradients at and beside Au and Sn. In our tests it moved some heavy elements' by next to nothing, and Bi's in Bi₂Se₃ by over half.", "Where the asymmetry is near 1, the signs and Vzz's axis say little."], "caution": "The crystal's structure or ground state is in some doubt; see the notes after the results.", "structure": {"cell": {"a": 7.928, "b": 4.576, "c": 15.178, "beta": 100.01}, "sites": [["Sc", "1a", 0, 0, 0], ["Sc", "1a", 0.2482, 0, 0.7503], ["Sc", "1a", 0.4969, 0, 0.4993], ["Sc", "1a", 0.7494, 0, 0.2501], ["Sc", "1b", 0.0039, 0.5, 0.5021], ["Sc", "1b", 0.2517, 0.5, 0.2515], ["Sc", "1b", 0.5009, 0.5, -0.0001], ["Sc", "1b", 0.7535, 0.5, 0.7515], ["Ag", "1a", 0.0632, 0, 0.188], ["Ag", "1a", 0.5631, 0, 0.688], ["Ag", "1a", 0.8131, 0, 0.4385], ["Ag", "1b", 0.5626, 0.5, 0.1876], ["Au", "1a", 0.3128, 0, 0.9376], ["Au", "1b", 0.0636, 0.5, 0.6887], ["Au", "1b", 0.3125, 0.5, 0.4381], ["Au", "1b", 0.8134, 0.5, 0.938], ["Sn", "1a", 0.123, 0, 0.3748], ["Sn", "1a", 0.3755, 0, 0.126], ["Sn", "1a", 0.6251, 0, 0.8747], ["Sn", "1a", 0.8735, 0, 0.625], ["Sn", "1b", 0.1262, 0.5, 0.876], ["Sn", "1b", 0.378, 0.5, 0.6264], ["Sn", "1b", 0.6274, 0.5, 0.3754], ["Sn", "1b", 0.8761, 0.5, 0.1265]], "relaxed_in": "r²SCAN", "starting_structure": "a calculated one from the Open Quantum Materials Database"}, "values": {"sites": {"Sn1": {"isomer_shift_mm_per_s": 1.66, "quadrupole_splitting_mm_per_s": -0.31, "Vzz_1e21_V_per_m2": 3.37, "asymmetry": 0.89, "Vzz_axis": "along b"}, "Sn2": {"isomer_shift_mm_per_s": 1.66, "quadrupole_splitting_mm_per_s": -0.24, "Vzz_1e21_V_per_m2": 2.86, "asymmetry": 0.14, "Vzz_axis": "towards a neighbouring Au"}, "Sn3": {"isomer_shift_mm_per_s": 1.65, "quadrupole_splitting_mm_per_s": 0.25, "Vzz_1e21_V_per_m2": -3.07, "asymmetry": 0.03, "Vzz_axis": "towards a neighbouring Ag"}, "Sn4": {"isomer_shift_mm_per_s": 1.66, "quadrupole_splitting_mm_per_s": 0.33, "Vzz_1e21_V_per_m2": -3.6, "asymmetry": 0.79, "Vzz_axis": "at 35° to its shortest bond (to Ag)"}, "Sn5": {"isomer_shift_mm_per_s": 1.65, "quadrupole_splitting_mm_per_s": -0.04, "Vzz_1e21_V_per_m2": 0.45, "asymmetry": 0.2, "Vzz_axis": "at 40° to its shortest bond (to Au)"}, "Sn6": {"isomer_shift_mm_per_s": 1.66, "quadrupole_splitting_mm_per_s": -0.33, "Vzz_1e21_V_per_m2": 3.52, "asymmetry": 0.96, "Vzz_axis": "at 89° to its shortest bond (to Ag)"}, "Sn7": {"isomer_shift_mm_per_s": 1.66, "quadrupole_splitting_mm_per_s": -0.27, "Vzz_1e21_V_per_m2": 3.22, "asymmetry": 0.31, "Vzz_axis": "towards a neighbouring Au"}, "Sn8": {"isomer_shift_mm_per_s": 1.66, "quadrupole_splitting_mm_per_s": -0.24, "Vzz_1e21_V_per_m2": 2.93, "asymmetry": 0.15, "Vzz_axis": "towards a neighbouring Au"}}, "mean_isomer_shift_mm_per_s": 1.66}, "ground_state": {"method": "r²SCAN", "program": "dft", "energy_above_hull_meV_per_atom": 13, "magnetic_order": "none"}, "notes_on_the_results": {"notes": ["By Löwdin's projections, Sn1's valence shell holds 1.51 s and 3.42 p electrons, of which the p orbital along the axis of Vzz holds 1.11 electrons, and the two across it 1.16 each on average; Sn4's valence shell holds 1.51 s and 3.43 p electrons, of which the p orbital along the axis of Vzz holds 1.17 electrons, and the two across it 1.13 each on average; Sn6's valence shell holds 1.51 s and 3.43 p electrons, of which the p orbital along the axis of Vzz holds 1.12 electrons, and the two across it 1.16 each on average. These counts move charge from anions to cations, so they compare only between sites with like neighbours, and to about 0.03 electron. In our tests an imbalance of under 0.2 electron followed the gradient poorly. In a few test crystals an s electron was worth about +3.6 mm/s of shift, and a p electron −0.4.", "The remaining notes are on the crystal's structure and ground state.", "The ground state's bands, in r²SCAN, touch or overlap only slightly, and that functional can close a real gap."]}, "run_times": {"this_property": ["r²SCAN single point with electric field gradients, 2 runs (24 atoms): 2.3 min (180 k-points) and 3.8 min (336 k-points) on 16 vCPUs (Intel Xeon).", "r²SCAN single point (24 atoms, 180 k-points): 2.9 min on 16 vCPUs (Intel Xeon).", "Together these used 2.4 vCPU-hours."]}}